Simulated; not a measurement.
{"formula": "V3Se4S2", "space_group": "P-6m2", "property": "orbital make-up of the electronic states", "method": {"name": "r²SCAN+rVV10, with Löwdin's projections of the states", "program": "our DFT code", "known_error": "In our tests on 61 crystals, our DFT code and VASP agreed within 0.05 eV on a centre and 1 point on a share nine times in ten, but another choice of orbitals often changes a share by 10 to 60% of itself, and typically moves a centre by 0.1 eV, or by 0.3 for an early metal's d and 0.7 for a metal's p."}, "notes": ["Our DFT code projects the states on free atoms' orbitals, made orthogonal by Löwdin's method, and our own script averages over energy, so counts and shares are approximate.", "A shell's centre is the mean energy of the middle 80% of its filled states, over all its element's atoms, and its marks are the means around their 10% and 90% points. Its count includes its share of the bonds, so a formally empty shell has one too.", "Energies are from the Fermi level, and states are counted down to −17 eV. A shell may have gaps between its marks, so its centre is a mean and needn't be a level. Weight in a distant band can pull a mark far out, and the centre too.", "Densities of states are of both spins, and are converged to about 5%, except beside narrow peaks and in dips. Those at the Fermi level are averaged over about 0.1 eV, so beside a steep edge they take in its tail.", "The rest of the states lies in shells that aren't named, such as most elements' outer s, or in no orbital, as between the atoms. Most metals' empty p shells aren't projected on, so their neighbours' counts and shares take in part of that weight.", "These states are calculated without spin–orbit coupling, which would split Se 4p.", "The remaining notes are on the crystal's structure and ground state.", "r²SCAN+rVV10 can give a metal moments that are too large, or that the real one lacks, and can choose the wrong order."], "caution": "The crystal's structure or ground state is in some doubt; see the notes after the results.", "values": {"filled_shells": {"V 3d": {"electrons_per_atom": 3.8, "centre_eV": -2.26, "lower_mark_eV": -6.0, "upper_mark_eV": -0.6}, "Se 4p": {"electrons_per_atom": 4.3, "centre_eV": -2.88, "lower_mark_eV": -5.0, "upper_mark_eV": -0.9}, "S 3p": {"electrons_per_atom": 4.4, "centre_eV": -3.37, "lower_mark_eV": -5.4, "upper_mark_eV": -1.4}}, "states_at_the_fermi_level_per_eV_per_atom": 0.071, "mean_states_per_eV_per_atom_in_ranges_from_the_fermi_level": {"−1.5 to 0 eV": 0.74, "−0.3 to 0 eV": 0.18, "0 to 0.3 eV": 0.19, "0 to 1.5 eV": 0.54}, "shares_at_the_fermi_level_percent": {"V 3d": 74, "Se 4p": 12, "S 3p": 10, "the rest": 4}, "states_at_the_fermi_level_per_eV_per_atom_of_its_element": {"V 3d": 0.16, "Se 4p": 0.019, "S 3p": 0.033}}, "structure": {"cell": {"a": 3.28, "c": 19.421}, "sites": [["V", "1a", 0, 0, 0], ["V", "2h", "1/3", "2/3", 0.3202], ["Se", "2g", 0, 0, 0.2381], ["Se", "2g", 0, 0, 0.4024], ["S", "2h", "1/3", "2/3", 0.075]], "relaxed_in": "r²SCAN+rVV10", "starting_structure": "a calculated one from the Alexandria database"}, "ground_state": {"method": "r²SCAN+rVV10", "program": "our DFT code", "energy_above_hull_meV_per_atom": 47, "magnetic_order": "antiferromagnetic", "kind_of_order_is_decided_in_this_method": false}, "notes_on_the_results": {"notes": ["Within 1.5 eV of the Fermi level the density of states, per eV and atom and averaged over about 0.1 eV, is highest (1.30) at −1.15 eV. It stays above half of that from −1.83 to −0.53 eV, which reaches beyond those 1.5 eV. Within 1.5 eV of the Fermi level it is lowest (0.071) at the Fermi level.", "The remaining notes are on the crystal's structure and ground state.", "The magnetic order is undecided, since the lowest states are too close to rank with confidence.", "The V ions lie on a symmetry axis and, by a rough count from the net moment, may have their d level partly filled, and no run started from a Jahn–Teller distortion that alternates from ion to ion. So r²SCAN+rVV10 could have missed a gap that needs such a distortion, or an order of the orbitals or charges.", "The ground state's bands, in r²SCAN+rVV10, touch or overlap only slightly, and that functional can close a real gap."]}, "run_times": {"this_property": ["Our DFT code, r²SCAN+rVV10 single point with density of states (18 atoms, 432 k-points, 1,587-point k-mesh for the density of states, spin-polarised): 2.0 min on 16 vCPUs (AMD EPYC)."]}}